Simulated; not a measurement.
{"formula": "YTaO4", "space_group": "P2/c", "property": "point defect", "of": {"defect": "interstitial O"}, "method": {"name": "HSE06 supercell at one k-point, with the atoms held where r²SCAN left them after a search in PBEsol, and corrected for its size", "program": "VASP 6.6.1, with our DFT code for the band gap and the permittivities, and pydefect 0.10.1 for the correction", "known_error": "This sort of defect wasn't checked systematically, but donors' levels deeper than 0.1 eV were 0.3 eV from measured ones on average, and anion vacancies' 0.5 eV."}, "notes": ["Charges from +2 to −2 were calculated, in a supercell of 72 atoms whose images lie 9.5 Å apart. There, at one mean-value k-point, away from Γ, VASP relaxed 16 defect structures with PBEsol, and then, with r²SCAN, the best at each charge that the defect held. A relaxation stops, often at its first step in the second functional, once it is predicted to gain under 4 meV more in the first or 8 meV in the second, and that gain is counted. One that runs out of steps may have up to 50 meV left. The size correction (after Kumagai and Oba) uses a static permittivity of 13 to 21 by axis.", "Only its likeliest places were calculated, so a lower one may have been missed. Only the nearest neighbours are listed, so longer bonds may be left out.", "In such a compound of Ta, HSE06's gap may be too wide as well as too narrow, and the levels' depths err with it.", "The remaining notes are on the crystal's structure and ground state.", "In a wide-gap oxide of Ti, V, Nb, Ta, Mo or W, the gap in r²SCAN is typically 0 to 15% below the measured edge of absorption, by our tests."], "caution": "Some of these results are doubtful; see the notes after them.", "values": {"host_band_gap_eV": 5.67, "stable_charges": [2, 0, -2], "further_charges_may_be_stable": true, "transition_levels": [{"charges": "+2/0", "above_valence_band_eV": 0.78, "below_conduction_band_eV": 4.9}, {"charges": "0/-2", "above_valence_band_eV": 2.7, "below_conduction_band_eV": 2.98}]}, "structure": {"cell": {"a": 5.115, "b": 5.459, "c": 5.305, "beta": 96.46}, "sites": [["Y", "2e", 0, 0.234, 0.25], ["Ta", "2f", 0.5, 0.6947, 0.25], ["O", "4g", 0.2512, 0.0841, 0.5994], ["O", "4g", 0.2683, 0.4367, 0.9925]], "relaxed_in": "r²SCAN", "starting_structure": "a measured one from the Crystallography Open Database"}, "ground_state": {"method": "r²SCAN", "program": "our DFT code", "energy_above_hull_meV_per_atom": 0, "magnetic_order": "none"}, "notes_on_the_results": {"notes": ["VASP then ran HSE06 on five of the defect's structures and on the perfect cell, with the atoms held. Those are the states that were stable in r²SCAN or might become so, and the hybrid hasn't tested any other charge. The valence-band top is the perfect cell's highest level, moved by r²SCAN's step from its k-point to the true top, and the gap of 5.7 eV is HSE06's by our DFT code. These values leave out spin–orbit coupling, which narrows the ground state's gap by 0.03 eV.", "As the Fermi level rises through the gap, the defect's charge goes from +2 to 0, then −2. (+2/0) lies 0.78 eV above the valence-band top and 4.90 eV below the conduction-band bottom. It takes more than one electron at once, but there the charge +1 lies 0.04 eV higher, so near that a negative U isn't shown. (0/−2) lies 2.70 eV above the valence-band top and 2.98 eV below the conduction-band bottom. It takes more than one electron at once (negative U), and there the charge −1 lies 0.28 eV higher.", "Counting from the valence-band top, the study from r²SCAN's energies, in the same gap, has (+2/+1) at 0.52 eV; (+1/0) at 0.92 eV; (0/−2) at 2.65 eV.", "At a charge of −2, it has 2 Ta at 2.09 to 2.16 Å, 4 O at 2.22 to 2.43 Å and 2 Y at 2.28 to 2.52 Å. At a charge of 0, it has 1 O at 1.50 Å. At a charge of +2, it has 2 O at 1.45 to 1.51 Å.", "At a charge of +1, HSE06 leaves a force of 1.7 eV/Å, net of any in the perfect cell, on an atom of a localised state that misses being stable by 0.04 eV, so that state might gain up to some tenths of an eV by relaxing."]}, "run_times": {"this_property": ["Our DFT code, r²SCAN single point (12 atoms, 72 k-points): 7 s on 4 vCPUs (AMD EPYC).", "Our DFT code, HSE06 single point with band energies (12 atoms, 40 k-points, bands at 4 k-points): 84 s on 16 vCPUs (Intel Xeon).", "Our DFT code, r²SCAN single point with band energies (12 atoms, 126 k-points, bands at 4 k-points): 8 s on 4 vCPUs (AMD EPYC).", "Our DFT code, r²SCAN DFPT Γ-point phonons, permittivity and Born charges with their ground state (12 atoms, 72 k-points, further k-points of its own for the field's response): 16 s on 16 vCPUs (AMD EPYC).", "pydefect, finite-size charge corrections, 19 runs: 2 to 3 s each on 4 vCPUs, summing to 46 s.", "Its runs, timed or not, include those on the perfect crystal, and the semilocal search for the defect's structures."]}}